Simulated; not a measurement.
{"formula": "C12H22CaO14", "space_group": "C2", "property": "second-order optical susceptibility", "method": {"name": "r²SCAN perturbation theory to third order, for the electrons at low frequency with the ions held, on the structure from r²SCAN+rVV10", "program": "The DFT code, with our own scripts for the figures over directions", "known_error": "In our tests on 17 crystals with gaps over 1.5 eV in r²SCAN, a main entry was typically 15% from the one measured with infrared light and at worst 3 times it, in NaNO₂, and small entries were far rougher."}, "notes": ["The response has local fields but no excitons, and keeps r²SCAN's own gap, which is about 5.4 eV on its k-mesh, though a mesh can miss the band edges.", "d is half of χ⁽²⁾, in Voigt's notation with x along a, y along b and z normal to both. Symmetry, and Kleinman's at low frequency, gives the entries that aren't listed, and all change sign in the inverted crystal.", "A powder's d is Kurtz and Perry's root mean square over orientations, which ignores phase matching. The largest d is a size, without its sign.", "Miller's ratio is the powder's d over the cube of the mean linear susceptibility.", "The groups that contain hydrogen are held in one orientation here. In a real crystal such groups often turn or are disordered, which can average their share of the effect away.", "The remaining notes are on the crystal's structure and ground state.", "The gap in r²SCAN+rVV10 is typically 20 to 30% too narrow, by our tests."], "structure": {"cell": {"a": 15.56, "b": 5.747, "c": 8.988, "beta": 100.54}, "sites": [["Ca", "2a", 0, 0.0054, 0], ["H", "4c", 0.0144, 0.8849, 0.3705], ["H", "4c", 0.0817, 0.5431, 0.0877], ["H", "4c", 0.12, 0.743, 0.8236], ["H", "4c", 0.1151, 0.5696, 0.3626], ["H", "4c", 0.1289, 0.1958, 0.2562], ["H", "4c", 0.1209, 0.9739, 0.4608], ["H", "4c", 0.1163, 0.0625, 0.6648], ["H", "4c", 0.1882, 0.4134, 0.6168], ["H", "4c", 0.2116, 0.9058, 0.1873], ["H", "4c", 0.2242, 0.5286, 0.0865], ["H", "4c", 0.2491, 0.3587, 0.389], ["C", "4c", 0.0801, 0.9279, 0.3529], ["C", "4c", 0.118, 0.7177, 0.2863], ["C", "4c", 0.1201, 0.3129, 0.8392], ["C", "4c", 0.1472, 0.0753, 0.7844], ["C", "4c", 0.2122, 0.7623, 0.2681], ["C", "4c", 0.2467, 0.051, 0.7941], ["O", "4c", 0.064, 0.6771, 0.1435], ["O", "4c", 0.0716, 0.1215, 0.252], ["O", "4c", 0.0956, 0.3185, 0.9651], ["O", "4c", 0.1156, 0.9, 0.8698], ["O", "4c", 0.1248, 0.4842, 0.7541], ["O", "4c", 0.2354, 0.3399, 0.2788], ["O", "4c", 0.2382, 0.3301, 0.5885]], "relaxed_in": "r²SCAN+rVV10", "starting_structure": "a measured one from the Crystallography Open Database"}, "values": {"powder_d_pm_per_V": 0.25, "largest_d_with_pump_and_harmonic_polarised_alike_pm_per_V": 0.41, "light_polarised_for_that_d": "along b", "d_pm_per_V": {"d22": -0.41, "d23": -0.18, "d14": 0.06, "d16": -0.06}, "refractive_indices_for_light_polarised": {"at θ = 55° from z and φ = 0° from x": 1.54, "along b": 1.597, "at θ = 35° from z and φ = 180° from x": 1.618}, "miller_ratio_pm_per_V": 0.072}, "ground_state": {"method": "r²SCAN+rVV10", "program": "dft", "energy_above_hull_meV_per_atom": 182, "magnetic_order": "none"}, "notes_on_the_results": {"notes": ["The remaining notes are on the crystal's structure and ground state.", "Its volume ends 6% smaller than in the measured structure from which it began. The calculation leaves out thermal and zero-point expansion."]}, "run_times": {"this_property": ["r²SCAN DFPT Raman tensors and χ⁽²⁾ with their ground state (49 atoms, 18 k-points, further k-points of its own for the field's response): 80 s on 16 vCPUs (Intel Xeon)."]}}